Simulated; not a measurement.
{"formula": "CuScS2", "space_group": "P3m1", "property": "second-order optical susceptibility", "method": {"name": "r²SCAN perturbation theory to third order, for the electrons at low frequency with the ions held", "program": "The DFT code, with our own scripts for the figures over directions", "known_error": "In our tests on CdTe, ZnGeP₂, GaAs and ZnO, whose gaps in r²SCAN are under 1.5 eV, the largest entries were 1.2, 1.2, 1.35 and 3.2 times those measured with infrared light (ZnO's by Zu et al., arXiv:2304.14532), and a smaller entry was far rougher."}, "notes": ["The response has local fields but no excitons, and keeps r²SCAN's own gap, which is about 1.1 eV on its k-mesh, though a mesh can miss the band edges.", "d is half of χ⁽²⁾, in Voigt's notation with x along a and z along c. Symmetry, and Kleinman's at low frequency, gives the entries that aren't listed, and all change sign in the inverted crystal.", "A powder's d is Kurtz and Perry's root mean square over orientations, which ignores phase matching. The largest d is a size, without its sign.", "Copper's filled 3d levels lie too high in r²SCAN, which often makes the gap far too narrow, so the electrons' response may be several times too large.", "The remaining notes are on the crystal's structure and ground state.", "r²SCAN puts Cu's and Ag's filled d levels too high, so such a compound's gap is typically 0.6 to 1.1 eV too narrow, and can close."], "values": {"powder_d_pm_per_V": 43.4, "largest_d_with_pump_and_harmonic_polarised_alike_pm_per_V": 99.8, "light_polarised_for_that_d": "along c", "d_pm_per_V": {"d33": 99.8, "d31": -23.3, "d22": 16.7}, "refractive_indices_for_light_polarised": {"across c": 3.055, "along c": 3.056}, "miller_ratio_pm_per_V": 0.075}, "structure": {"cell": {"a": 3.735, "c": 5.997}, "sites": [["Cu", "1a", 0, 0, 0], ["Sc", "1b", "1/3", "2/3", 0.3989], ["S", "1a", 0, 0, 0.6232], ["S", "1c", "2/3", "1/3", 0.1401]], "relaxed_in": "r²SCAN", "starting_structure": "a measured one from the Crystallography Open Database"}, "ground_state": {"method": "r²SCAN", "program": "dft", "energy_above_hull_meV_per_atom": 0, "magnetic_order": "none"}, "notes_on_the_results": {"notes": ["Miller's ratio is the powder's d over the cube of the mean linear susceptibility. The run bounds its own numerical error at 0.08 pm/V in an entry of d."]}, "run_times": {"this_property": ["r²SCAN DFPT Raman tensors and χ⁽²⁾ with their ground state (4 atoms, 144 k-points, 1,352-point k-mesh for the density and further k-points of its own for the field's response): 50 s on 16 vCPUs (AMD EPYC)."]}}